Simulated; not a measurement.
{"formula": "CrN2Se2", "space_group": "C2/m", "property": "plasma frequency and Fermi velocity", "method": {"name": "r²SCAN+rVV10", "program": "The DFT code and BoltzTraP2 26.3.1", "known_error": "In our tests on 28 metals, its plasma frequencies missed the measured ones by 13% in the median and were mostly too high, most of all in the magnets Fe and FeSn, at 1.7 and 2.6 times the measured."}, "notes": ["BoltzTraP2 interpolated the bands from 8323 irreducible k-points. The sums over the Fermi surface are at 300 K, without spin–orbit coupling. The plasma frequency is Drude's, unscreened. All electrons are taken to have one mean free path λ, which isn't calculated. Correlations that make electrons heavier are left out.", "These are the figures of the magnetic order that is given, and can change much with that order.", "The remaining notes are on the crystal's structure and ground state.", "r²SCAN+rVV10 can give a metal moments that are too large, or that the real one lacks, and can choose the wrong order."], "caution": "Some of these results are doubtful; see the notes after them.", "structure": {"cell": {"a": 5.862, "b": 3.344, "c": 10.362, "beta": 96.45}, "sites": [["Cr", "2a", 0, 0, 0], ["N", "4i", 0.4489, 0, 0.4525], ["Se", "4i", 0.3011, 0, 0.8496]], "relaxed_in": "r²SCAN+rVV10", "starting_structure": "a calculated one from the Alexandria database"}, "values": {"plasma_frequency_eV": 0.64, "rms_fermi_velocity_1e5_m_per_s": 2.13, "resistivity_times_mean_free_path_1e-16_ohm_m2": 288, "lowest_plasma_frequency_eV": 0.02, "highest_plasma_frequency_eV": 1.03, "resistivity_times_mean_free_path_along_best_axis_1e-16_ohm_m2": 122, "resistivity_times_mean_free_path_along_worst_axis_1e-16_ohm_m2": null}, "ground_state": {"method": "r²SCAN+rVV10", "program": "dft", "energy_above_hull_meV_per_atom": 59, "magnetic_order": "antiferromagnetic"}, "notes_on_the_results": {"notes": ["The plasma frequency is 1.03 eV along a, 0.42 along b and 0.02 normal to the ab plane, with a root mean square of 0.64. On their own k-mesh, these sums have 0.070 states per eV and atom at the Fermi level.", "The resistivity times λ is 122 × 10⁻¹⁶ Ω m² along a, 451 along b and over 100000 normal to the ab plane, with a harmonic mean of 288. A product of over 999 isn't given as a value, since it is only rough, and the k-mesh's noise can make it far too low.", "A plasma frequency under 0.2 eV may be mostly the k-mesh's noise.", "In this method it has few carriers, whose number rests on a slight overlap of the bands, so these figures are only rough.", "The remaining notes are on the crystal's structure and ground state.", "In its magnetic order, a distortion shifts atoms by up to 0.07 Å, which is averaged out in the structure that is given.", "The ground state's bands, in r²SCAN+rVV10, touch or overlap only slightly, and that functional can close a real gap."]}, "run_times": {"this_property": ["r²SCAN+rVV10 single point with band energies, 28 runs (20 atoms, 240 k-points, spin-polarised): from 44 s (bands at 64 k-points) to 2.4 min (bands at 640 k-points) on 16 vCPUs (AMD EPYC), summing to 51 min.", "BoltzTraP2, band interpolation and Boltzmann transport, 5 runs (20 atoms, 10 bands): from 3 s (64 irreducible k-points) to 57 s (2,974 irreducible k-points) on 4 vCPUs (Intel Xeon), summing to 78 s.", "BoltzTraP2, band interpolation and Boltzmann transport (20 atoms, 10 bands, 8,323 irreducible k-points): 4.0 min on 32 vCPUs (AMD EPYC).", "Together these used 16 vCPU-hours."]}}